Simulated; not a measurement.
{"step": "RuH(PF3)2* → RuH(PF3)* + PF3*", "face": "CsCl-type RuSi(110)", "about": "Part of a network of reactions for the thermal atomic layer deposition of RuSi on itself. The slab was cut from the crystal at rev-vdW-DF2's lattice (a = 2.931 Å), and is 6.3 Å thick, with its lowest 50% of atoms held and Ru and Si outermost. In rev-vdW-DF2 it had the lowest surface energy of 8 endings of 5 low-index faces that aren't polar, each in its smallest cell, at chemical potentials midway between those of the film's equilibria with its two neighbouring solids. In rev-vdW-DF2's tests of this slab with Cl, CO and an adatom, a finer k-mesh than the energies' moved an energy of adsorption by up to 0.03 eV (1.5%), a wider cell (where the site was the same) by 0.02 eV (1.1%), and more held layers by 0.04 eV (2.2%), where the percentages are of those energies' mean size. The film is taken to be this form of the crystal, though it may grow in another, or be amorphous.", "method": "Plane-wave PAW DFT in our DFT code. rev-vdW-DF2 made the structures and vibrations, from starts that learned potentials proposed, and r²SCAN+rVV10, optB88-vdW and RPBE are single points on those structures. optB88-vdW is close kin to rev-vdW-DF2, so their agreement shows little, and RPBE has no dispersion, so it binds large fragments too weakly. A star marks what is adsorbed. Each fragment is alone in its cell on a clean face, where a film that grows is crowded and rough. Energies are electronic, with no zero-point energy unless they say so. The slab is Ru32Si32, with its lowest 32 atoms held, in a cell of 0.97 nm² by 25 Å, with a dipole correction. Its k-mesh is 2×2 shifted for structures and 3×3 for energies, which are extrapolated from a Gaussian smearing of 0.2 eV. Each energy had a search for lower electronic states. rev-vdW-DF2's also tested for a magnet, and the other methods have spin only where it found one. Wavenumbers are with the slab held still, so by the reduced mass the stretch of a bond to one of its atoms is too low, by up to about half where that atom is much the lighter. Reactants and products are each at their lowest found, and apart, from runs that aren't among those timed here. Atoms count as bonded within 1.22 times the sum of their covalent radii plus 0.1 Å, and hollows of different stacking aren't told apart.", "search": "The learned potential PET-MAD began 18 scans and 40 guesses with the bonds half made, and refined the lowest, which it also tried at 24 other places. Another learned potential climbed from 32 copies of the lowest tops. DFT tried 3 of the lowest paths, and a lower one may exist. Moves between sites and conformers are taken to be faster than the step. One calculator jumped between all these structures, which is the likely cause of any warning on its trajectory's energy.", "known_errors": ["Against 15 barriers of small molecules on Ru, Rh, Ir and NiAl, derived from measurements (three are those of functionals that match molecular beams, one of them RPBE), the mean absolute error was 0.41 eV (46% of the mean size) in rev-vdW-DF2, 0.50 (55%) in r²SCAN+rVV10, 0.35 (39%) in optB88-vdW and 0.16 (18%) in RPBE. On average rev-vdW-DF2 put the 7 from the gas 0.56 eV (77%) too low, the 5 splittings on the surface 0.29 eV (31%) too low and the 3 recombinations 0.28 eV (22%) too high. In rev-vdW-DF2, 29 differences between them of over 0.2 eV (0.87 on average) were 58% off, and 86% had the right sign. So rev-vdW-DF2 missed our pass mark (0.2 eV and 25%, with differences under 50% off and 85% right in sign). RPBE met it. Trends between faces are barely tested. No measured case had a halogen, a precursor or a large ligand, or was on Mo or a silicide.", "In all 26 whole reactions that were checked against tabulated enthalpies (of metal halides, carbonyls and RuO₄), all four methods put the way from the gaseous precursor to the film too far uphill, by a mean 1.6 to 1.9 eV a molecule (47% to 57% of the mean size). Their spread doesn't show this error, and how it's shared among the steps is unknown.", "A random 162 steps were searched again on PET-MAD alone, about three times as hard and from another seed. In rev-vdW-DF2 its top was over 0.1 eV lower (about 14% of a typical barrier) in 24, and that much higher in 11. Only 10 of the lower ones were converged saddles that lead to the products, and those were at most 0.5 eV lower.", "As a test of the program alone, VASP made r²SCAN+rVV10 single points on the same structures for 1099 steps of smaller fragments without spin. Its barriers differed from our DFT code's by a mean 0.004 eV (0.6% of their mean size), and by at most 0.03."], "outcome": "The top is a saddle that was converged on DFT's forces, with a negative curvature along its mode. DFT relaxations from its two sides gave the structures before and after it. Those could stop at 0.05 eV/Å, so either may be a shelf and no true minimum.", "top_above_the_reactants_eV": {"rev-vdW-DF2": 0.99, "r²SCAN+rVV10": 1.15, "optB88-vdW": 0.97, "RPBE": 1.17, "range": "0.20 eV, 19% of their mean size (0.18 eV without RPBE)"}, "reaction_energy_eV": {"rev-vdW-DF2": 0.09, "r²SCAN+rVV10": 0.11, "optB88-vdW": 0.11, "RPBE": 0.09, "range": "0.02 eV, of values near zero (0.02 eV without RPBE)", "signs": "agree"}, "rates": {"about": "By transition-state theory, at kT/h over the highest in free energy of the top and the two sides, with no tunnelling, diffusion or count of equivalent paths. Where two fragments meet, a constant is per site, and is to be multiplied by both coverages. The adsorbate's atoms vibrate harmonically on a rigid slab, with imaginary modes and those under 50 cm⁻¹ raised to that, which understates the entropy of what is loosely bound.", "°C": [200, 300, 400], "forward": {"rev-vdW-DF2_zero_point_change_to_the_top_eV": -0.03, "rev-vdW-DF2_prefactor_over_the_top_at_300_°C_per_s": "4.1e+12", "log10_rate_constant_per_s": {"rev-vdW-DF2": [2.3, 4.1, 5.4], "r²SCAN+rVV10": [0.6, 2.7, 4.2], "optB88-vdW": [2.6, 4.4, 5.6], "RPBE": [0.4, 2.6, 4.1], "range": [2.2, 1.8, 1.5], "range_without_RPBE": [2.0, 1.7, 1.4]}}, "backward": {"rev-vdW-DF2_zero_point_change_to_the_top_eV": -0.02, "rev-vdW-DF2_prefactor_over_the_top_at_300_°C_per_s": "3.0e+12", "log10_rate_constant_per_s": {"rev-vdW-DF2": [3.0, 4.7, 5.9], "r²SCAN+rVV10": [1.6, 3.5, 4.8], "optB88-vdW": [3.5, 5.1, 6.2], "RPBE": [1.2, 3.2, 4.6], "range": [2.3, 1.9, 1.6], "range_without_RPBE": [1.9, 1.6, 1.4]}}}, "in_rev-vdW-DF2": {"apart": {"RuH(PF3)2*": "Ru to 2 Ru and 2 Si; H to 1 Ru", "RuH(PF3)*": "Ru to 2 Ru and 2 Si; H to 1 Ru", "PF3*": "P to 1 Ru"}, "along_the_path": {"before": {"eV_against_the_top_on_the_structures_mesh": -0.99, "parting_Ru1–P7_Å": 2.2, "bonded": "Ru to 2 Ru and 2 Si; H to 1 Ru"}, "top": {"eV_against_the_top_on_the_structures_mesh": 0.0, "parting_Ru1–P7_Å": 2.47, "bonded": "Ru to 2 Ru and 2 Si; P to 1 Ru; H to 1 Ru"}, "after": {"eV_against_the_top_on_the_structures_mesh": -0.93, "parting_Ru1–P7_Å": 3.77, "bonded": "Ru to 2 Ru and 2 Si; P to 1 Ru; H to 1 Ru"}}, "at_the_top": {"bonds_to_the_slab_Å": {"Ru1–Si(s)": [2.2, 2.6], "Ru1–Ru(s)": [2.72, 3.15], "P7–Ru(s)": [2.54], "H10–Ru(s)": [1.72]}, "own_bonds_Å": {"Ru1–P3": 2.21, "F2–P3": 1.58, "P3–F4": 1.59, "P3–F5": 1.59, "Ru1–P7": 2.47, "F6–P7": 1.61, "P7–F8": 1.59, "P7–F9": 1.62, "Ru1–H10": 1.83}, "bader_charge_e": -0.83, "bader_charges_e": {"Ru1": -0.39, "F2": -0.79, "P3": 2.31, "F4": -0.81, "F5": -0.81, "F6": -0.78, "P7": 2.22, "F8": -0.8, "F9": -0.8}, "work_function_eV": {"clean": 5.14, "with_it": 5.7}, "d_band_centre_of_the_bonded_atoms_when_clean_eV": -1.33, "largest_move_of_a_slab_atom_Å": 0.3, "wavenumbers_cm-1": "99i 23 39 45 49 62 78 101 138 153 167 179 211 233 272 302 347 352 377 468 488 548 693 731 772 797 804 830 1032 1481", "structure_Å": "Ru1 0.00 0.00 1.72; F2 -0.71 1.29 4.62; P3 -1.06 1.39 3.08; F4 -2.64 1.34 3.24; F5 -0.93 2.96 2.93; F6 1.98 -0.27 3.80; P7 2.22 0.72 2.55; F8 2.01 2.13 3.25; F9 3.81 0.68 2.82; H10 0.94 -1.56 1.57; Si(s) -0.02 1.04 -0.22; Si(s) -1.54 -1.46 0.22; Ru(s) 1.00 -1.71 -0.14; Ru(s) 2.54 0.79 0.04"}}, "run_times": ["a search for a fragment's poses with the learned potential PET-MAD (74 atoms): 830 s on 16 vCPUs (Intel Xeon).", "a search for a step's saddles with the learned potential PET-MAD (74 atoms): 1,204 s on 16 vCPUs (AMD EPYC).", "rev-vdW-DF2 search for a saddle and its ends in our DFT code, with the learned potential PET-MAD choosing the steps, 2 runs (74 atoms): 432 to 1,251 s each on 16 vCPUs (AMD EPYC, Intel Xeon).", "rev-vdW-DF2 relaxation of a slab in our DFT code (64 atoms): 22 s on 16 vCPUs (AMD EPYC).", "rev-vdW-DF2 single point on a slab in our DFT code, with a search for lower electronic states, 3 runs (64 to 74 atoms): 13 to 177 s each on 16 vCPUs (AMD EPYC).", "r²SCAN+rVV10 single point on a slab in our DFT code, with a search for lower electronic states, 2 runs (64 to 74 atoms): 79 to 112 s each on 16 vCPUs (AMD EPYC).", "optB88-vdW single point on a slab in our DFT code, with a search for lower electronic states, 2 runs (64 to 74 atoms): 22 to 111 s each on 16 vCPUs (AMD EPYC, Intel Xeon).", "RPBE single point on a slab in our DFT code, with a search for lower electronic states, 2 runs (64 to 74 atoms): 19 to 42 s each on 16 vCPUs (AMD EPYC, Intel Xeon).", "searches for saddles and their ends with a learned potential, and not DFT (74 atoms): 11 s on one shared H100.", "rev-vdW-DF2 force constants of an adsorbate by finite differences in our DFT code, 2 runs (74 atoms): 279 to 284 s each on 16 vCPUs (AMD EPYC)."]}